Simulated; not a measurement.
{"formula": "Mn(C4H2ON3)2·6H2O", "space_group": "P2_1/c", "property": "a calculation that gave no result", "of": {"calculation": "magnetocrystalline anisotropy", "settings": {"functional": "r2SCAN", "self-consistent": false}}, "method": {"name": "magnetocrystalline anisotropy, for the crystal as relaxed in r²SCAN+rVV10", "program": "dft"}, "notes": ["The remaining notes are on the crystal's structure and ground state.", "Without a U, the gap in r²SCAN+rVV10 of a compound with moments on an open d shell can be several times too narrow.", "r²SCAN+rVV10 can choose the wrong magnetic order, or give one to a crystal that really has none."], "caution": "The crystal's structure or ground state is in some doubt; see the notes after the results.", "structure": {"cell": {"a": 9.436, "b": 7.278, "c": 12.268, "beta": 115.56}, "sites": [["Mn", "2a", 0, 0, 0], ["C", "4e", 0.3597, 0.0734, 0.83], ["C", "4e", 0.3842, 0.7386, 0.8497], ["C", "4e", 0.3852, 0.0606, 0.1039], ["C", "4e", 0.4542, 0.5833, 0.3571], ["O", "4e", 0.0084, 0.0934, 0.17], ["O", "4e", 0.0548, 0.7231, 0.0803], ["O", "4e", 0.1974, 0.9934, 0.4845], ["O", "4e", 0.2371, 0.7231, 0.8162], ["N", "4e", 0.2502, 0.045, 0.0696], ["N", "4e", 0.2822, 0.2048, 0.8088], ["N", "4e", 0.4738, 0.5884, 0.877], ["H", "4e", 0.0846, 0.6465, 0.3265], ["H", "4e", 0.1001, 0.1667, 0.2215], ["H", "4e", 0.1151, 0.6458, 0.0478], ["H", "4e", 0.1223, 0.7398, 0.1673], ["H", "4e", 0.1159, 0.0885, 0.4523], ["H", "4e", 0.2004, 0.5677, 0.9143], ["H", "4e", 0.4184, 0.0339, 0.367], ["H", "4e", 0.4065, 0.0889, 0.5836]], "relaxed_in": "r²SCAN+rVV10", "starting_structure": "a measured one from the Crystallography Open Database"}, "ground_state": {"method": "r²SCAN+rVV10", "program": "dft", "energy_above_hull_meV_per_atom": 167, "magnetic_order": "ferromagnetic", "kind_of_order_is_decided_in_this_method": false}, "notes_on_the_results": {"notes": ["The anisotropy is not settled, since second variation comes out unstable, and self-consistent runs alone aren't made for an order of so low a symmetry. The finest k-mesh has 12 points, with a smearing of 0.05 eV. An unstable response may be the method's fault, or the calculated collinear order may be no minimum.", "The remaining notes are on the crystal's structure and ground state.", "Its volume ends 7% smaller than in the measured structure from which it began. The calculation leaves out thermal and zero-point expansion.", "The magnetic order is undecided, since the lowest states are too close to rank with confidence. The spins lie 7.1 Å or more apart and hardly couple, so they would be paramagnetic at all but the lowest temperatures."]}, "run_times": {"this_calculation": ["r²SCAN single point with force-theorem magnetic anisotropy, stopped by an error, 3 runs (78 atoms, 12 k-points, spin-polarised): 1.9 to 4.7 min each on 16 vCPUs (Intel Xeon), summing to 8.9 min.", "r²SCAN single point (78 atoms, 12 k-points, spin-polarised): 45 s on 16 vCPUs (Intel Xeon).", "pymatgen, Ewald sums of magnetic dipoles: 1 s on 4 vCPUs (AMD EPYC).", "Together these used 2.6 vCPU-hours."]}}